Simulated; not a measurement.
{"formula": "Ni2HfSn", "space_group": "Fm-3m", "property": "relaxed structure and ground state", "method": {"name": "vdW-DF3-opt2", "program": "VASP 6.6.1", "in_general": "The crystal is relaxed with density functional theory in VASP, a plane-wave PAW code, using vdW-DF3-opt2, a nonlocal van der Waals functional, with spin. DFT starts from a learned potential's guess (PET-MAD or PET-OMat) where that lies near the starting structure, and from the starting structure too where the guess goes far. A few collinear magnetic orders are tried wherever a moment survives, and the relaxation keeps the starting symmetry unless such an order lowers it. All this is at 0 K, for perfectly ordered crystals, without zero-point energy, spin–orbit coupling or a Hubbard U. VASP gives the energies, forces and stresses, and our own optimiser moves the atoms and the cell, with the stress corrected for the finite cutoff."}, "structure": {"cell": {"a": 6.234}, "sites": [["Ni", "8c", 0.25, 0.25, 0.25], ["Hf", "4a", 0, 0, 0], ["Sn", "4b", 0.5, 0.5, 0.5]], "relaxed_in": "vdW-DF3-opt2", "starting_structure": "a measured one from the Crystallography Open Database", "before_relaxation": {"space_group": "Fm-3m", "cell": {"a": 6.24}, "sites": [["Ni", "8c", 0.25, 0.25, 0.25], ["Hf", "4a", 0, 0, 0], ["Sn", "4b", 0.5, 0.5, 0.5]]}}, "values": {"volume_Å3_per_atom": 15.14, "density_g_per_cm3": 11.37, "formation_energy_eV_per_atom": -0.513, "band_gap_eV": 0.0, "magnetic_order": "none"}, "measured": ["Measured at an unlisted temperature: a = 6.240 Å (Journal of Magnetism and Magnetic Materials 30, 374, 1983; COD 1523151). The relaxed volume is 0.3% smaller."], "notes_on_the_results": {"notes": ["Relaxed Ni₂HfSn: space group Fm-3m, 4 atoms in the primitive cell, 15.14 Å³ per atom, 11.37 g/cm³", "Neighbours: Ni has 4 Sn at 2.70 Å, 4 Hf at 2.70 Å and 6 Ni at 3.12 Å. Hf has 8 Ni at 2.70 Å and 6 Sn at 3.12 Å. Sn has 8 Ni at 2.70 Å and 6 Hf at 3.12 Å.", "Formation energy: −0.513 eV per atom, from ferromagnetic fcc Ni (space group Fm-3m), hcp Hf (space group P6_3/mmc) and white Sn (space group I4_1/amd; vdW-DF3-opt2 puts this form 13 meV per atom lower than grey Sn).", "Magnetism: no moments. No lower state came from starting with parallel spins.", "Band gap (vdW-DF3-opt2): none, so it is a metal. The density of states at the Fermi level, averaged over about 0.1 eV, is 0.50 per eV per atom."]}, "run_times": {"this_calculation": ["VASP, vdW-DF3-opt2 single point, 4 runs (4 atoms, light settings): from 23 s (7×7×7 k-mesh) to 49 s (7×7×7 k-mesh, spin-polarised) on 16 vCPUs, summing to 2.6 min.", "The learned potential PET-OMat, finite-difference Hessian to precondition DFT's relaxation, 2 runs (4 atoms): 8 to 9 s each on 4 vCPUs (AMD EPYC).", "VASP, vdW-DF3-opt2 relaxation, 2 runs (4 atoms, 3 steps): 1.8 min (7×7×7 k-mesh) and 3.1 min (12×12×12 k-mesh) on 16 vCPUs (AMD EPYC).", "VASP, vdW-DF3-opt2 single point with band energies (4 atoms, 9×9×9 k-mesh, bands at 72 k-points): 58 s on 16 vCPUs (AMD EPYC).", "Together these used 2.3 vCPU-hours."]}}